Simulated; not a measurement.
{"formula": "GdMnCl6", "space_group": "C2", "property": "orbital make-up of the electronic states", "method": {"name": "r²SCAN+U+rVV10 (U = 1.7 eV on Mn), with Löwdin's projections of the states", "program": "our DFT code", "known_error": "In our tests on eleven compounds of Cr to Ni, VASP's U, which acts on other orbitals than our DFT code's, gave the d states 1 to 9 points more of the valence edge, in one made the lowest empty state another band's, and moved the d states' centre up by up to 0.4 eV and the anion's p down by up to 0.6 in the five where those were compared, while another choice of orbitals often changes a share by 10 to 60% of itself."}, "notes": ["Our DFT code projects the states on free atoms' orbitals, made orthogonal by Löwdin's method, and our own script averages over energy, so counts and shares are approximate.", "A shell's centre is the mean energy of the middle 80% of its filled states, over all its element's atoms, and its marks are the means around their 10% and 90% points. Its count includes its share of the bonds, so a formally empty shell has one too.", "r²SCAN puts Gd's filled 4f states about 3 eV too high, and its empty ones too low.", "Energies are from the valence-band top, and states are counted down to −12 eV, or −17 for Gd 5d and Cl 3p. A shell may have gaps between its marks, so its centre is a mean and needn't be a level. Weight in a distant band can pull a mark far out, and the centre too.", "The U lowers the filled states of the shell that it acts on and raises the empty ones, so these figures depend on its size.", "The shares of the highest filled and the lowest empty state are means over any states that are degenerate with them. Those within 0.3 eV can differ, since a flatter band nearby can outweigh that state.", "The rest of the states lies in shells that aren't named, such as most elements' outer s, or in no orbital, as between the atoms. Most metals' empty p shells aren't projected on, so their neighbours' counts and shares take in part of that weight.", "The d shell of Gd is wide enough to take in part of the neighbours' states, so its weight in the filled states can be too high.", "These states are calculated without spin–orbit coupling, which would split Gd 4f.", "The remaining notes are on the crystal's structure and ground state.", "In our tests on five chlorides and bromides, the gap in r²SCAN with a U was up to 1.5 eV too narrow.", "r²SCAN+U+rVV10 can choose the wrong magnetic order, or give one to a crystal that really has none."], "caution": "The crystal's structure or ground state is in some doubt; see the notes after the results.", "structure": {"cell": {"a": 6.359, "b": 11.506, "c": 6.085, "beta": 108.54}, "sites": [["Gd", "2a", 0, 0, 0], ["Mn", "2a", 0, 0.3228, 0], ["Cl", "4c", 0.2254, 0.3237, 0.773], ["Cl", "4c", 0.2299, 0.1702, 0.253], ["Cl", "4c", 0.2336, 0.4714, 0.2537]], "relaxed_in": "r²SCAN+U+rVV10 (U = 1.7 eV on Mn)", "starting_structure": "a calculated one from the Open Quantum Materials Database"}, "values": {"filled_shells": {"Gd 5d": {"electrons_per_atom": 1.6, "centre_eV": null, "lower_mark_eV": null, "upper_mark_eV": -1.5}, "Gd 4f": {"electrons_per_atom": 7.1, "centre_eV": -3.86, "lower_mark_eV": -3.9, "upper_mark_eV": -3.6}, "Mn 3d": {"electrons_per_atom": 5.1, "centre_eV": -3.97, "lower_mark_eV": -4.8, "upper_mark_eV": -1.6}, "Cl 3p": {"electrons_per_atom": 5.4, "centre_eV": -2.22, "lower_mark_eV": -3.9, "upper_mark_eV": -1.1}}, "shares_within_0.3_eV_of_the_valence_band_top_percent": {"Cl 3p": 73, "Mn 3d": 24, "Gd 5d": 1, "the rest": 1}, "shares_within_0.3_eV_of_the_conduction_band_bottom_percent": {"Cl 3p": 58, "Mn 3d": 38, "Gd 5d": 1, "the rest": 2}, "shares_of_the_highest_filled_state_percent": {"Cl 3p": 75, "Mn 3d": 23, "Gd 4f": 1, "the rest": 1}, "shares_of_the_lowest_empty_state_percent": {"Cl 3p": 55, "Mn 3d": 40, "Gd 5d": 1, "the rest": 3}, "other_spins_edge_below_the_valence_band_top_eV": 0.81, "other_spins_edge_above_the_conduction_band_bottom_eV": 2.68, "top_and_bottom_have_opposite_spins": false}, "ground_state": {"method": "r²SCAN+U+rVV10", "program": "our DFT code", "energy_above_hull_meV_per_atom": 59, "magnetic_order": "ferrimagnetic", "kind_of_order_is_decided_in_this_method": false}, "notes_on_the_results": {"notes": ["Part of Gd 5d lies far down, among the s bands, which pull its lower mark down to −14.5 eV, and can pull its centre too, which comes out at −4.49 eV, so neither is given as a value.", "The remaining notes are on the crystal's structure and ground state.", "The magnetic order is undecided, since the lowest states are too close to rank with confidence.", "The gap depends on the order: in r²SCAN+U+rVV10 and on the same k-points, another state, with opposed spins and no net moment, has a gap that is 0.12 eV wider.", "The electrons with a U may settle in several states, and this is the lowest that a search found in this cell."]}, "run_times": {"this_property": ["Our DFT code, r²SCAN+U+rVV10 single point with density of states (8 atoms, 180 k-points, 1,210-point k-mesh for the density of states, spin-polarised): 1.8 min on 16 vCPUs (Intel Xeon)."]}}